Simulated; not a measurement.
{"material": "NbB on 3C-SiC(001)", "family": "contacts to silicon carbide", "design": {"semiconductor": "3C-SiC", "face": "(001)", "contact": "NbB"}, "name": "NbB on 3C-SiC(001)", "semiconductor": "3C-SiC", "semiconductor_face": "(001)", "contact": "NbB", "contact_structure": "relaxed from COD 1511254", "contact_space_group": "Cmcm", "spin": "none, so any magnetic order is left out", "terminating_element": null, "segregated_element": null, "method": "Periodic cells of alternating semiconductor and contact, each with two interfaces and its own orientation of the contact, which takes the strain. The learned potential PET-MAD chose each cell's endings and arrangement. Our DFT code then relaxed all but the semiconductor's middle in r²SCAN (PAW, 480 eV). A barrier joins r²SCAN's Fermi level to the bulk's HSE06 band edges through the electrostatic potential in that middle, with spin–orbit coupling in the valence edge. It and the interface energy are means of the cell's two interfaces. The interface energy is against the bulk semiconductor and the strained contact, whose strain energy is the learned potential's, at the chemical potentials given, which are in the middle of any range that is left free, and against the pure element for any added atoms. That with no reservoir has each cell at the potentials that favour it least, of those that the two crystals allow. A relaxation has settled once its forces are under 0.12 eV/Å and the next step promises under 0.03 eV, or once they are under 0.35 eV/Å and two steps have gained under 0.03 eV.", "check_against_measurements": {"summary": "This method failed its comparison with measurements on such contacts. Against 8 published barriers of cleanly laid or reacted contacts on bare 6H-SiC, it was 0.39 eV off (root mean square), and 0.18 eV too high on average. Seven more, on oxygen-covered 3C-SiC, were 0.71 eV too low. Over all 15, the difference between two contacts was 0.51 eV off, which is worse than the 0.41 eV of predicting none, and had the right sign in only 12 of 23 pairs that differ by 0.2 eV or more. Most compounds, and interface energies, are unchecked. The calculated gaps are 0.11 to 0.14 eV under the measured ones in Hara's thesis (Kyoto University). So these values are this method's, and aren't known to be a real contact's.", "properties": {}}, "notes": ["with one cell, the barrier is that of the arrangement found, and another search could give a different one", "every interface is clean and at 0 K; the search lets the outer 3 to 4 Å of each crystal mix, which for a reactive metal can take up most or all of the contact, as that may be only 11 Å thick", "the search is short and can miss the lowest arrangement, and the barriers have no image lowering or band bending", "the k-mesh is shifted to leave out the zone's centre, so states at a band's very edge aren't sampled; a negative barrier means that the Fermi level lies in the band, and its size is rough", "VASP supplied the band edges' small steps from the k-mesh to the true extrema, and the spin–orbit shift"], "caution": "Some of these results are doubtful; see the notes after them.", "electron_barrier_eV": 0.45, "hole_barrier_eV": 1.77, "hse06_band_gap_eV": 2.22, "interface_energy_J_per_m2": 2.55, "interface_energy_with_no_reservoir_J_per_m2": 3.57, "values_are": "means over the cells", "cells_without_a_result": 0, "barrier_standard_error_eV": 0.51, "barrier_standard_error_is": "from the difference between a cell's two interfaces", "chemical_potentials_against_the_elements_eV": {"Si": -0.36, "C": -0.36, "Nb": -0.85, "B": -0.85}, "cells": [{"contact_face": "(110)", "contact_strains_percent": [-1.2, -2.8], "area_angstrom2": 56.9, "formula": "C60B26Nb32Si66", "electron_barrier_eV": 0.45, "hole_barrier_eV": 1.77, "interface_energy_J_per_m2": 2.55, "rough_electron_barriers_at_the_semiconductors_upper_and_lower_faces_from_the_field_in_its_middle_eV": [-0.06, 0.96], "k_mesh": [4, 4, 1], "largest_force_eV_per_angstrom": 0.057, "relaxation_settled": true, "thickest_mixed_layer_angstrom": 0.0, "contact_atoms": 58, "contact_atoms_over_3.6_angstrom_from_the_semiconductors": 38, "structure_from_the_learned_potential": {"lattice_angstrom": [[6.157, 0.0, 0.0], [0.0, 9.236, 0.0], [1.546, -0.404, 35.612]], "species": ["B", "B", "B", "B", "B", "B", "B", "B", "Nb", "Nb", "Nb", "Nb", "Nb", "Nb", "Nb", "Nb", "B", "B", "Si", "Si", "Si", "Si", "Si", "Si", "C", "C", "C", "C", "C", "C", "Si", "Si", "Si", "Si", "Si", "Si", "C", "C", "C", "C", "C", "C", "Si", "Si", "Si", "Si", "Si", "Si", "C", "C", "C", "C", "C", "C", "Si", "Si", "Si", "Si", "Si", "Si", "C", "C", "C", "C", "C", "C", "Si", "Si", "Si", "Si", "Si", "Si", "C", "C", "C", "C", "C", "C", "Si", "Si", "Si", "Si", "Si", "Si", "C", "C", "C", "C", "C", "C", "Si", "Si", "Si", "Si", "Si", "Si", "C", "C", "C", "C", "C", "C", "Si", "Si", "Si", "Si", "Si", "Si", "C", "C", "C", "C", "C", "C", "Si", "Si", "Si", "Si", "Si", "Si", "C", "C", "C", "C", "C", "C", "Si", "Si", "Si", "Si", "Si", "Si", "C", "C", "C", "C", "C", "C", "Si", "Si", "Si", "Si", "Si", "Si", "Nb", "Nb", "Nb", "Nb", "Nb", "Nb", "Nb", "Nb", "B", "B", "B", "B", "B", "B", "B", "B", "Nb", "Nb", "Nb", "Nb", "Nb", "Nb", "Nb", "Nb", "B", "B", "B", "B", "B", "B", "B", "B", "Nb", "Nb", "Nb", "Nb", "Nb", "Nb", "Nb", "Nb"], "cartesian_positions_angstrom": [[3.074, 3.369, -14.603], [6.153, 3.369, -14.603], [6.152, 8.012, -14.585], [3.073, 8.012, -14.585], [4.614, 7.056, -14.232], [1.535, 7.056, -14.232], [4.615, 2.467, -14.231], [1.536, 2.467, -14.231], [4.614, 0.019, -13.312], [1.536, 0.019, -13.312], [4.614, 4.669, -13.302], [1.536, 4.669, -13.302], [3.076, 2.279, -12.468], [-0.002, 2.279, -12.468], [3.075, 6.986, -12.456], [-0.004, 6.986, -12.456], [-0.002, 4.609, -11.659], [3.077, 4.609, -11.659], [1.538, 4.627, -10.38], [4.617, 4.627, -10.38], [1.539, 1.566, -10.372], [4.617, 1.566, -10.372], [1.539, 7.675, -10.365], [4.618, 7.674, -10.365], [1.54, 9.241, -9.291], [4.619, 0.006, -9.291], [1.539, 3.099, -9.24], [4.617, 3.099, -9.239], [4.618, 6.145, -9.232], [1.539, 6.145, -9.232], [6.158, 0.005, -8.195], [3.08, 0.004, -8.196], [-0.0, 3.089, -8.167], [3.078, 3.089, -8.166], [0.0, 6.154, -8.162], [3.079, 6.155, -8.162], [3.078, 1.536, -7.089], [-0.001, 1.538, -7.089], [3.078, 7.708, -7.088], [0.0, 7.708, -7.089], [-0.0, 4.62, -7.064], [3.079, 4.621, -7.064], [1.539, 1.538, -5.996], [4.617, 1.538, -5.995], [4.618, 7.702, -5.996], [1.539, 7.702, -5.995], [4.618, 4.62, -5.984], [1.54, 4.619, -5.984], [1.539, 3.076, -4.898], [1.539, 6.162, -4.898], [1.539, 0.002, -4.899], [4.618, 3.077, -4.898], [4.617, 6.163, -4.898], [4.617, 0.001, -4.899], [3.079, 0.0, -3.81], [3.079, 3.079, -3.81], [3.079, 6.157, -3.81], [6.157, 0.0, -3.81], [6.157, 3.079, -3.81], [6.157, 6.157, -3.81], [3.079, 1.539, -2.721], [3.079, 4.618, -2.721], [3.079, 7.696, -2.721], [6.157, 1.539, -2.721], [6.157, 4.618, -2.721], [6.157, 7.696, -2.721], [4.618, 7.696, -1.633], [4.618, 1.539, -1.633], [4.618, 4.618, -1.633], [1.539, 7.696, -1.633], [1.539, 1.539, -1.633], [1.539, 4.618, -1.633], [4.618, 0.0, -0.544], [4.618, 3.079, -0.544], [4.618, 6.157, -0.544], [1.539, 0.0, -0.544], [1.539, 3.079, -0.544], [1.539, 6.157, -0.544], [0.0, 6.157, 0.544], [0.0, 0.0, 0.544], [0.0, 3.079, 0.544], [3.079, 6.157, 0.544], [3.079, 0.0, 0.544], [3.079, 3.079, 0.544], [0.0, 7.696, 1.633], [0.0, 1.539, 1.633], [0.0, 4.618, 1.633], [3.079, 7.696, 1.633], [3.079, 1.539, 1.633], [3.079, 4.618, 1.633], [1.539, 4.618, 2.721], [1.539, 7.696, 2.721], [1.539, 1.539, 2.721], [4.618, 4.618, 2.721], [4.618, 7.696, 2.721], [4.618, 1.539, 2.721], [1.539, 6.157, 3.81], [1.539, 0.0, 3.81], [1.539, 3.079, 3.81], [4.618, 6.157, 3.81], [4.618, 0.0, 3.81], [4.618, 3.079, 3.81], [3.079, 3.077, 4.896], [3.079, 6.157, 4.894], [3.079, -0.005, 4.894], [6.158, 3.076, 4.896], [6.157, 6.158, 4.894], [6.157, -0.004, 4.894], [3.08, 4.62, 5.991], [6.158, 4.619, 5.99], [3.078, 7.694, 5.993], [3.079, 1.533, 5.991], [6.158, 7.694, 5.993], [6.157, 1.533, 5.992], [4.62, 4.624, 7.07], [1.54, 4.623, 7.07], [1.54, 1.526, 7.071], [4.618, 1.526, 7.071], [1.54, 7.692, 7.077], [4.618, 7.692, 7.075], [1.54, 3.075, 8.159], [4.619, 3.075, 8.157], [1.541, 6.156, 8.184], [1.54, 9.227, 8.184], [4.618, 9.226, 8.184], [4.619, 6.157, 8.183], [6.158, 3.074, 9.225], [3.08, 3.074, 9.225], [3.08, 9.217, 9.265], [6.158, 9.216, 9.265], [6.158, 6.161, 9.265], [3.08, 6.161, 9.265], [6.157, 1.52, 10.345], [3.078, 1.52, 10.345], [6.157, 4.624, 10.348], [3.078, 4.624, 10.348], [6.158, 7.689, 10.382], [3.08, 7.69, 10.382], [1.54, 1.902, 11.339], [4.619, 1.902, 11.339], [1.54, 4.247, 11.355], [4.619, 4.247, 11.355], [1.541, 7.68, 11.517], [4.619, 7.68, 11.517], [3.08, 0.545, 12.94], [6.158, 0.545, 12.94], [3.078, 5.587, 12.954], [6.157, 5.587, 12.954], [1.541, 3.053, 13.756], [4.62, 3.053, 13.756], [1.541, 7.679, 14.094], [4.62, 7.679, 14.094], [4.618, 5.258, 14.746], [1.539, 5.258, 14.746], [4.619, 0.684, 14.778], [1.54, 0.684, 14.778], [3.079, 4.329, 15.039], [6.158, 4.329, 15.039], [3.079, 8.977, 15.211], [6.158, 8.977, 15.211], [3.08, 1.969, 16.03], [6.158, 1.969, 16.03], [3.079, 6.541, 16.1], [6.158, 6.541, 16.1], [1.542, 8.84, 17.011], [1.541, 4.199, 16.937], [4.62, 8.84, 17.011], [4.62, 4.199, 16.937], [1.541, 6.422, 17.92], [1.541, 1.826, 17.9], [4.619, 6.422, 17.92], [4.62, 1.826, 17.9], [3.08, 5.471, 18.267], [3.081, 0.896, 18.27], [6.159, 5.471, 18.267], [6.159, 0.896, 18.27], [3.081, 3.11, 19.186], [3.081, 7.715, 19.19], [6.16, 3.11, 19.186], [6.159, 7.715, 19.19], [1.543, 0.742, 20.13], [1.542, 5.366, 20.099], [4.622, 0.742, 20.13], [4.621, 5.366, 20.099]]}, "structure_relaxed_in_r2scan": {"lattice_angstrom": [[6.157, 0.0, 0.0], [0.0, 9.236, 0.0], [1.54, -0.418, 35.709]], "species": ["B", "B", "B", "B", "B", "B", "B", "B", "Nb", "Nb", "Nb", "Nb", "Nb", "Nb", "Nb", "Nb", "B", "B", "Si", "Si", "Si", "Si", "Si", "Si", "C", "C", "C", "C", "C", "C", "Si", "Si", "Si", "Si", "Si", "Si", "C", "C", "C", "C", "C", "C", "Si", "Si", "Si", "Si", "Si", "Si", "C", "C", "C", "C", "C", "C", "Si", "Si", "Si", "Si", "Si", "Si", "C", "C", "C", "C", "C", "C", "Si", "Si", "Si", "Si", "Si", "Si", "C", "C", "C", "C", "C", "C", "Si", "Si", "Si", "Si", "Si", "Si", "C", "C", "C", "C", "C", "C", "Si", "Si", "Si", "Si", "Si", "Si", "C", "C", "C", "C", "C", "C", "Si", "Si", "Si", "Si", "Si", "Si", "C", "C", "C", "C", "C", "C", "Si", "Si", "Si", "Si", "Si", "Si", "C", "C", "C", "C", "C", "C", "Si", "Si", "Si", "Si", "Si", "Si", "C", "C", "C", "C", "C", "C", "Si", "Si", "Si", "Si", "Si", "Si", "Nb", "Nb", "Nb", "Nb", "Nb", "Nb", "Nb", "Nb", "B", "B", "B", "B", "B", "B", "B", "B", "Nb", "Nb", "Nb", "Nb", "Nb", "Nb", "Nb", "Nb", "B", "B", "B", "B", "B", "B", "B", "B", "Nb", "Nb", "Nb", "Nb", "Nb", "Nb", "Nb", "Nb"], "cartesian_positions_angstrom": [[3.078, 3.415, -14.634], [6.157, 3.415, -14.634], [6.157, 8.025, -14.678], [3.078, 8.025, -14.678], [4.618, 7.081, -14.31], [1.539, 7.081, -14.31], [4.618, 2.519, -14.267], [1.539, 2.519, -14.267], [4.618, 0.077, -13.487], [1.539, 0.077, -13.487], [4.618, 4.736, -13.284], [1.539, 4.736, -13.284], [3.078, 2.305, -12.48], [-0.0, 2.305, -12.48], [3.078, 7.12, -12.507], [-0.0, 7.12, -12.507], [-0.0, 4.665, -11.671], [3.078, 4.666, -11.671], [1.539, 4.621, -10.387], [4.618, 4.621, -10.387], [1.539, 1.548, -10.373], [4.618, 1.548, -10.373], [1.54, 7.656, -10.343], [4.617, 7.656, -10.343], [1.539, 9.23, -9.288], [4.618, -0.005, -9.288], [1.539, 3.093, -9.252], [4.618, 3.093, -9.252], [4.618, 6.127, -9.228], [1.539, 6.127, -9.228], [6.157, -0.004, -8.191], [3.079, -0.004, -8.191], [-0.0, 3.085, -8.167], [3.078, 3.086, -8.167], [-0.0, 6.137, -8.153], [3.078, 6.137, -8.153], [3.078, 1.534, -7.089], [0.0, 1.534, -7.089], [3.078, 7.696, -7.086], [-0.0, 7.696, -7.086], [-0.0, 4.609, -7.055], [3.079, 4.609, -7.055], [1.539, 1.536, -5.996], [4.618, 1.536, -5.997], [4.618, 7.697, -5.994], [1.539, 7.696, -5.994], [4.618, 4.612, -5.978], [1.539, 4.612, -5.978], [1.539, 3.072, -4.893], [1.539, 6.158, -4.895], [1.539, -0.001, -4.899], [4.618, 3.071, -4.894], [4.618, 6.158, -4.895], [4.618, -0.001, -4.899], [3.079, 0.0, -3.81], [3.079, 3.079, -3.81], [3.079, 6.157, -3.81], [6.157, 0.0, -3.81], [6.157, 3.079, -3.81], [6.157, 6.157, -3.81], [3.079, 1.539, -2.721], [3.079, 4.618, -2.721], [3.079, 7.696, -2.721], [6.157, 1.539, -2.721], [6.157, 4.618, -2.721], [6.157, 7.696, -2.721], [4.618, 7.696, -1.633], [4.618, 1.539, -1.633], [4.618, 4.618, -1.633], [1.539, 7.696, -1.633], [1.539, 1.539, -1.633], [1.539, 4.618, -1.633], [4.618, 0.0, -0.544], [4.618, 3.079, -0.544], [4.618, 6.157, -0.544], [1.539, 0.0, -0.544], [1.539, 3.079, -0.544], [1.539, 6.157, -0.544], [0.0, 6.157, 0.544], [0.0, 0.0, 0.544], [0.0, 3.079, 0.544], [3.079, 6.157, 0.544], [3.079, 0.0, 0.544], [3.079, 3.079, 0.544], [0.0, 7.696, 1.633], [0.0, 1.539, 1.633], [0.0, 4.618, 1.633], [3.079, 7.696, 1.633], [3.079, 1.539, 1.633], [3.079, 4.618, 1.633], [1.539, 4.618, 2.721], [1.539, 7.696, 2.721], [1.539, 1.539, 2.721], [4.618, 4.618, 2.721], [4.618, 7.696, 2.721], [4.618, 1.539, 2.721], [1.539, 6.157, 3.81], [1.539, 0.0, 3.81], [1.539, 3.079, 3.81], [4.618, 6.157, 3.81], [4.618, 0.0, 3.81], [4.618, 3.079, 3.81], [3.079, 3.078, 4.896], [3.079, 6.158, 4.895], [3.079, -0.003, 4.895], [6.157, 3.078, 4.896], [6.157, 6.158, 4.895], [6.157, -0.003, 4.895], [3.079, 4.62, 5.99], [6.157, 4.62, 5.99], [3.079, 7.694, 5.991], [3.079, 1.536, 5.988], [6.157, 7.694, 5.991], [6.157, 1.536, 5.988], [4.618, 4.626, 7.074], [1.54, 4.627, 7.074], [1.539, 1.528, 7.071], [4.618, 1.528, 7.071], [1.54, 7.694, 7.079], [4.618, 7.694, 7.079], [1.54, 3.076, 8.156], [4.618, 3.076, 8.156], [1.539, 6.158, 8.18], [1.54, 9.231, 8.173], [4.618, 9.231, 8.173], [4.618, 6.158, 8.18], [6.158, 3.078, 9.226], [3.079, 3.078, 9.226], [3.079, 9.218, 9.262], [6.157, 9.218, 9.262], [6.157, 6.169, 9.271], [3.079, 6.169, 9.271], [6.158, 1.526, 10.326], [3.079, 1.527, 10.326], [6.158, 4.621, 10.334], [3.079, 4.621, 10.334], [6.157, 7.699, 10.375], [3.079, 7.699, 10.375], [1.54, 1.891, 11.354], [4.618, 1.891, 11.354], [1.54, 4.26, 11.375], [4.618, 4.26, 11.375], [1.54, 7.687, 11.531], [4.618, 7.687, 11.531], [3.079, 0.559, 12.967], [6.158, 0.559, 12.967], [3.079, 5.576, 13.005], [6.158, 5.576, 13.005], [1.54, 3.052, 13.773], [4.619, 3.052, 13.773], [1.54, 7.656, 14.116], [4.619, 7.656, 14.116], [4.619, 5.272, 14.79], [1.54, 5.272, 14.79], [4.619, 0.665, 14.802], [1.54, 0.665, 14.802], [3.079, 4.351, 15.083], [6.158, 4.351, 15.083], [3.079, 8.973, 15.235], [6.158, 8.973, 15.235], [3.079, 1.967, 16.049], [6.158, 1.967, 16.049], [3.079, 6.551, 16.136], [6.158, 6.551, 16.136], [1.54, 8.866, 17.039], [1.54, 4.208, 16.95], [4.619, 8.866, 17.039], [4.619, 4.208, 16.95], [1.54, 6.42, 17.943], [1.54, 1.853, 17.925], [4.619, 6.42, 17.943], [4.619, 1.853, 17.925], [3.079, 5.479, 18.298], [3.079, 0.929, 18.293], [6.158, 5.479, 18.298], [6.158, 0.929, 18.293], [3.08, 3.132, 19.246], [3.08, 7.719, 19.216], [6.158, 3.132, 19.246], [6.158, 7.719, 19.216], [1.54, 0.79, 20.147], [1.54, 5.387, 20.129], [4.619, 0.79, 20.147], [4.619, 5.387, 20.129]]}}], "notes_on_the_results": {"notes": ["at electron barriers under 0.02 eV the Fermi level is inside r²SCAN's own conduction band, whose electrons may hold the barrier up", "the search could add or remove atoms at the chemical potentials given, as if from a reservoir, and the interface energy includes what that gained; had the two crystals been their only source, with pure elements left over, the same cells would give 3.57 J/m², or less if those elements reacted in turn"]}, "run_times": ["structure search with the learned potential PET-MAD, 7 runs (118 to 184 atoms): 710 to 1,021 s each on 16 vCPUs (AMD EPYC, Intel Xeon).", "r²SCAN relaxation in our DFT code (184 atoms): 90 s on 16 vCPUs (AMD EPYC).", "r²SCAN single point in our DFT code (184 atoms): 334 s on 16 vCPUs (AMD EPYC)."]}